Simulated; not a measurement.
{"formula": "Na6CdCl8", "space_group": "Fm-3m", "property": "point defect", "of": {"defect": "In on Cd's site"}, "method": {"name": "HSE06 supercell at one k-point, with the atoms held where r²SCAN left them after a search in PBEsol, and corrected for its size", "program": "VASP 6.6.1, with our DFT code for the band gap and the permittivities, and pydefect 0.10.1 for the correction"}, "notes": ["Charges from +1 to −1 were calculated, in a supercell of 60 atoms whose images lie 11.2 Å apart. There, at one mean-value k-point, away from Γ, VASP relaxed ten defect structures with PBEsol, and then, with r²SCAN, the best at each charge that the defect held. A relaxation stops, often at its first step in the second functional, once it is predicted to gain under 4 meV more in the first or 8 meV in the second, and that gain is counted. One that runs out of steps may have up to 50 meV left. The size correction (after Kumagai and Oba) uses a static permittivity of 5.4.", "Only the nearest neighbours are listed, so longer bonds may be left out.", "The remaining notes are on the crystal's structure and ground state.", "The gap of a halide in r²SCAN is typically 25 to 35% too narrow, by our tests."], "caution": "Some of these results are doubtful; see the notes after them.", "structure": {"cell": {"a": 11.217}, "sites": [["Na", "24d", 0, 0.25, 0.25], ["Cd", "4a", 0, 0, 0], ["Cl", "8c", 0.25, 0.25, 0.25], ["Cl", "24e", 0.2361, 0, 0]], "relaxed_in": "r²SCAN", "starting_structure": "a calculated one from the Materials Project"}, "values": {"host_band_gap_eV": 5.6, "stable_charges": [1, -1], "further_charges_may_be_stable": true, "transition_levels": [{"charges": "+1/-1", "above_valence_band_eV": 3.8, "below_conduction_band_eV": 1.8}]}, "ground_state": {"method": "r²SCAN", "program": "our DFT code", "energy_above_hull_meV_per_atom": 0, "magnetic_order": "none"}, "notes_on_the_results": {"notes": ["VASP then ran HSE06 on three of the defect's structures and on the perfect cell, with the atoms held. Those are the states that were stable in r²SCAN or might become so, and the hybrid hasn't tested any other charge. The valence-band top is the perfect cell's highest level, moved by r²SCAN's step from its k-point to the true top, and the gap of 5.6 eV is HSE06's by our DFT code.", "As the Fermi level rises through the gap, the defect's charge goes from +1 to −1. (+1/−1) lies 3.80 eV above the valence-band top and 1.80 eV below the conduction-band bottom. It takes more than one electron at once, but there the charge 0 lies 0.06 eV higher, so near that a negative U isn't shown.", "Counting from the valence-band top, the study from r²SCAN's energies, in the same gap, has (+1/−1) at 3.80 eV.", "At a charge of +1, it has 6 Cl at 2.55 Å, where Cd had 6 Cl at 2.65 Å. At a charge of −1, it has 6 Cl at 3.04 Å, where Cd had 6 Cl at 2.65 Å.", "HSE06 often makes so wide a gap too narrow, by a few tenths of an eV or, in the widest, by over 2 eV, so levels may lie further from one edge or both than is given, and one just inside the true gap may be missed."], "on_the_method": {"known_error": "Twenty donors' levels were 0.13 eV from measured ones on average, but the eight deeper than 0.1 eV were 0.3 off and the worst 1.2."}}, "run_times": {"this_property": ["Our DFT code, r²SCAN single point (15 atoms, 3×3×3 k-mesh): 8 s on 4 vCPUs (AMD EPYC).", "Our DFT code, HSE06 single point (15 atoms, 16 k-points): 18 s on 16 vCPUs (AMD EPYC).", "Our DFT code, r²SCAN single point with band energies (15 atoms, 4×4×4 k-mesh, bands at 4 k-points): 8 s on 4 vCPUs (AMD EPYC).", "Our DFT code, r²SCAN DFPT Γ-point phonons, permittivity and Born charges with their ground state (15 atoms, 3×3×3 k-mesh, further k-points of its own for the field's response): 25 s on 16 vCPUs (AMD EPYC).", "pydefect, finite-size charge corrections, 11 runs: 2 to 3 s each on 4 vCPUs (AMD EPYC), summing to 30 s.", "Its runs, timed or not, include those on the perfect crystal, and the semilocal search for the defect's structures."]}}